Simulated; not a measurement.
{"material": "amorphous Si₇₀Y₃₀ oxide", "nominal_atomic_percent": {"O": 64.91, "Si": 24.56, "Y": 10.53}, "how_its_cells_were_made": "The learned potential PET-MAD-S 1.6 cooled 6 melts of about 98 atoms (starting temperature 4000 to 4400 K) at 87 to 96 K/ps, with its pressure corrected to DFT's, to 45% of their starting temperature, and then to 300 K in a few ps. VASP, in r²SCAN+rVV10 without spin, then relaxed each glass's atoms and volume at 0 K. Springs kept the hot anions from pairing. So fast a quench leaves more disorder than a real glass has, and the composition may really crystallise or unmix.", "cell": "Number 3 of 6. One cell's values scatter about the glass's.", "atoms_in_the_cell": {"O": 63, "Si": 24, "Y": 10}, "structure": {"method": "A learned potential's quench, last relaxed in r²SCAN+rVV10 by our DFT code.", "cubic_cell_side_angstrom": 11.136, "positions_angstrom": {"O": [[1.1, 6.71, 3.07], [5.42, 1.69, 6.97], [4.21, 3.49, 1.31], [4.54, 10.81, 9.01], [11.12, 9.0, 3.69], [7.14, 6.55, 7.44], [9.63, 6.82, 3.75], [2.22, 4.27, 2.97], [7.54, 0.02, 7.05], [9.23, 2.0, 7.05], [10.64, 2.58, 2.58], [7.07, 6.3, 3.82], [7.01, 8.87, 4.43], [3.95, 3.62, 8.81], [5.02, 10.39, 6.36], [0.82, 0.65, 9.89], [11.08, 3.96, 6.65], [3.35, 1.62, 10.73], [1.86, 3.56, 0.12], [8.66, 5.29, 5.6], [7.91, 5.85, 10.78], [0.38, 9.92, 8.0], [8.88, 3.04, 0.69], [3.52, 2.13, 4.38], [4.08, 8.95, 1.02], [1.07, 2.69, 4.66], [2.13, 2.57, 7.14], [7.52, 1.68, 9.13], [4.49, 0.39, 1.94], [2.49, 4.68, 5.71], [6.38, 4.77, 1.54], [10.51, 2.96, 9.07], [5.44, 5.24, 10.23], [6.09, 2.41, 2.67], [3.49, 6.39, 1.71], [2.61, 9.71, 3.72], [7.11, 0.1, 1.81], [10.42, 7.91, 1.49], [2.94, 9.37, 7.26], [1.08, 7.37, 10.94], [5.32, 8.42, 8.02], [6.32, 0.52, 4.67], [1.34, 7.45, 8.19], [4.55, 5.92, 7.78], [6.45, 4.18, 6.59], [10.62, 9.53, 10.5], [0.72, 0.32, 3.29], [5.93, 7.2, 0.81], [6.14, 1.59, 0.12], [2.27, 1.87, 2.11], [8.76, 4.37, 3.12], [0.43, 5.32, 9.59], [9.44, 0.1, 9.03], [4.83, 4.51, 3.81], [5.27, 7.13, 5.63], [1.26, 9.62, 1.4], [2.23, 9.32, 9.76], [9.69, 0.24, 1.77], [10.54, 4.88, 1.23], [4.9, 7.69, 3.25], [2.92, 5.95, 9.83], [8.79, 4.49, 7.98], [9.48, 0.82, 4.3]], "Si": [[8.44, 0.97, 8.02], [10.96, 10.66, 9.35], [6.46, 5.77, 0.27], [1.17, 9.94, 3.08], [9.95, 3.34, 7.61], [8.53, 5.67, 4.04], [1.73, 9.04, 8.28], [9.68, 3.71, 1.96], [2.23, 2.74, 3.53], [6.17, 0.44, 6.26], [5.61, 7.03, 7.24], [10.4, 1.02, 3.02], [1.39, 3.49, 6.05], [1.42, 6.55, 9.52], [2.96, 2.61, 0.83], [0.28, 8.66, 0.46], [4.57, 7.59, 1.6], [5.88, 1.14, 1.65], [5.37, 3.86, 2.42], [4.22, 5.17, 9.2], [7.69, 5.1, 6.88], [4.44, 9.77, 7.77], [10.86, 7.52, 3.03], [6.16, 7.56, 4.29]], "Y": [[5.26, 1.81, 9.28], [8.05, 10.59, 3.63], [4.12, 0.04, 4.06], [3.13, 6.03, 3.95], [4.49, 3.51, 6.05], [1.58, 2.61, 9.27], [3.18, 10.53, 0.05], [9.57, 4.68, 10.32], [8.39, 1.0, 0.14], [1.54, 5.44, 1.17]]}}, "density": {"method": "The volume that VASP's r²SCAN+rVV10 gave after the learned potential's quench.", "known_error": "It was 4% from the measured density (root mean square) in 45 oxide glasses and dense films.", "g_per_cm3": 3.09}, "thermal_conductivity": {"method": "Calculated by the harmonic theory of Allen and Feldman, in r²SCAN+rVV10 without spin, by our plane-wave PAW DFT code. That relaxed the cell's atoms again at its volume, to 0.003 eV/Å, and found its force constants by perturbation theory, at 500 eV and Γ. They were interpolated to 4×4×4 wavevectors, with the long-ranged forces of the Born charges. A mode's diffusivity sums its couplings to the others by the heat flux, and we gave that sum's delta function a Gaussian's standard deviation of 1.4 meV, which is four spacings of the lower half of the modes. The modes have Bose–Einstein statistics, and the structure is frozen at every temperature. Anharmonicity, the long free paths of sound waves, any electrons' heat and a film's interfaces are left out.", "known_error": "It usually reads low, and it failed its check on films. For about 55 bulk oxide glasses at room temperature, it gave a median 0.8 of the measured value, and 0.65 to 1.1 for eight in ten. About a quarter of those were measured as diffusivities, which we multiplied by our own heat capacities. For 19 oxide and nitride films the median was 0.8 too, but that range was 0.5 to 1.6, and it predicted the changes between one laboratory's films no better than assuming none. In–Zn and In–Ga–Zn oxides read 0.45 to 0.75, and no oxide of Hf or Zr could be checked. Other temperatures are nearly unchecked, and the cold values can be much lower still, as Si₃N₄'s was at 100 K.", "cautions": ["Some of these results are doubtful; see the notes after them."], "at_300_k_w_per_m_k": 0.726, "along_x_y_and_z_at_300_k_w_per_m_k": [0.744, 0.738, 0.695], "by_temperature_w_per_m_k": {"100 K": 0.39, "150 K": 0.522, "200 K": 0.612, "250 K": 0.676, "300 K": 0.726, "400 K": 0.795, "500 K": 0.84, "600 K": 0.869}, "notes_on_the_results": {"cautions": ["In this cell, some interpolated modes away from Γ are imaginary, and are left out."]}}, "dielectric_response": {"method": "Perturbation theory in r²SCAN+rVV10 by our DFT code, on a shifted 2×2×2 mesh, with the ions' part from the harmonic modes at Γ. One soft mode can dominate that part in a cell.", "known_error": "These weren't themselves checked against measurements. In 356 oxide cells both constants were a median 2% above those of a method in VASP, whose static constant erred by about 25% against measured oxides. That one was 1.6 to 1.8 times too high for five of nine films with much La or Zr, and only 0.4 to 0.6 of the four highest measured constants, those of Nb₂O₅, SrTa₂O₆, LaLuO₃ and a bismuth borate.", "electronic_dielectric_constant": 2.59, "static_dielectric_constant": 7.74, "mean_born_charges_e": {"O": -1.79, "Si": 3.21, "Y": 3.56}}, "run_times": ["r²SCAN+rVV10 relaxation, perturbation theory with a field and Allen–Feldman sums in our DFT code (97 atoms): 416 s on 16 vCPUs (AMD EPYC)."]}